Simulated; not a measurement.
{"material": "amorphous SiO₂/largely crystalline HfO₂ with an oxide layer of 75% Ce and 25% Sr", "family": "dipole layers between amorphous silica and largely crystalline hafnia", "design": {"dopant": "Sr", "codopant": "Ce", "share": 75}, "added_cations_1e14_per_cm2": {"Ce": 5.44, "Sr": 1.81}, "method": "Learned potentials made this structure. NEP89 quenched the two films, and PET-MAD relaxed them, and then, with every mass set to 25 u, melted the middle of the stack at 5000 K, held it at 3200 K for 4.5 ps, cooled it to 1400 K in 9 ps and then to 100 K, and relaxed it. r²SCAN at 500 eV (PAW, Γ point, dipole correction) then relaxed it for up to 12 steps, towards 0.12 eV/Å. Atoms tagged 0 stayed where the potentials put them, and those tagged 2 moved as one body. The undoped stacks' and crystalline oxides' values were calculated beforehand in the DFT code, with the same PAW files. A threshold shift is the vacuum step of a blank, which is the same stack with a layer of HfO₂, less this stack's.", "check_against_measurements": "This method missed its check: for six elements, differences between mean shifts were 0.32 V off, where 0.25 was allowed and predicting no change gives 0.44. That supports a large change's direction, and not its size. The other quantities are unchecked. No measured shift was compared for Ce. Measured with Sr alone, in other stacks: the most negative of five caps of unknown dose (Kirsch et al., Applied Physics Letters, 2008), whose shifts were 0.25 to 0.6 V in size (Sivasubramani et al., VLSI Symposium 2007).", "limits": "There is no silicon channel, gate metal or fixed charge, and the layer was put at the interface by hand. The potentials have no explicit long-range electrostatics. PET-MAD's energies favour large dipoles more than r²SCAN's do, so it probably exaggerates differences between layers. The slab's free faces can set its gap. The melt's height is fixed by an assumed volume for each oxide, which the added thickness mostly repeats.", "note": "This is one small glass. Its step scatters from glass to glass by 0.6 to 1.2 V, depending on the layer, so only the mean of many is a prediction. A state's shares are as the DFT code divides it among the atoms, and another division would give other shares.", "zero_of_the_shifts": "The blank only adds HfO₂ to HfO₂, which should shift nothing, yet its vacuum step lies 0.26 ± 0.05 V from that of the stack with no layer, for an unknown cause. So the zero of these shifts is unsure by about that much, and those from the blank were mostly more negative than the measured ones.", "threshold_shift_of_all_cells_V": {"mean": -0.599, "standard_error": 0.063, "cells": 122, "mean_from_the_stack_with_no_layer": -0.347}, "r2SCAN": {"vacuum_step_hafnia_less_silica_eV": -0.002, "slab_gap_eV": 0.775, "highest_filled_state_shares": {"O": 0.95, "Si": 0.0, "Hf": 0.04, "Ce": 0.01, "Sr": 0.0}, "lowest_empty_state_shares": {"O": 0.05, "Si": 0.0, "Hf": 0.0, "Ce": 0.95, "Sr": 0.0}, "threshold_shift_V": -1.82, "largest_force_left_eV_per_angstrom": 0.127, "dopants": {"Ce": {"effective_coordination_number": 5.33, "oxygen_bond_angstrom": 2.22, "share_of_its_oxygens_on_Si": 0.38, "share_of_its_oxygens_on_Hf": 0.59}, "Sr": {"effective_coordination_number": 5.5, "oxygen_bond_angstrom": 2.552, "share_of_its_oxygens_on_Si": 0.55, "share_of_its_oxygens_on_Hf": 0.45}}, "Si_O_Si_bridges": 41, "oxygens_on_one_Si": 14, "O_O_bonds": 0}, "structure_from_the_learned_potentials": {"cell_angstrom": [10.5, 10.5, 29.0], "elements": "O O Si O O O O O O Si Si Si Si O O Si O Si O O O Si Si O O Si O O Si O O O O Si O Si Si O O Si O O O O O O O O Si O O O Si O O O O Si Si Si Si O Si Si O O O O O Si O O Hf O O Hf O Hf Hf O O O Hf Hf O O Hf O Hf O Hf O O O Hf O Hf O O O O O Hf O O O O O O O O O O O O O O O O Hf O O Hf Hf O O O Hf O O Hf Hf O O O Hf O O Hf Hf O Hf Hf Hf O O O O O O Ce Ce Ce O Ce O O Sr O O Ce O Ce Sr O O", "tags": "1100100101001000111011101110101010011110011010010110010101100001001110102121212121212111222222121111122122221112111121111112112222112222122121221111111111111111111111", "positions_angstrom": [[8.449, 1.493, 14.026], [2.647, 8.031, 12.057], [0.344, 5.976, 6.03], [9.718, 9.804, 5.219], [5.323, 3.388, 12.883], [4.152, 6.838, 7.717], [7.251, 0.693, 5.103], [0.141, 2.423, 12.92], [0.529, 8.757, 7.338], [7.706, 0.494, 12.915], [0.458, 9.596, 8.71], [3.5, 6.407, 6.29], [5.328, 6.147, 11.464], [6.832, 5.11, 6.58], [0.654, 3.058, 7.762], [5.507, 4.121, 6.449], [6.602, 0.013, 9.542], [9.344, 9.274, 11.169], [7.53, 5.161, 8.966], [6.113, 8.684, 7.723], [2.942, 1.683, 8.933], [6.004, 4.395, 9.24], [9.2, 2.847, 13.517], [4.323, 5.068, 5.833], [0.507, 6.972, 10.716], [9.91, 5.442, 14.715], [0.218, 4.545, 11.551], [5.189, 3.599, 7.957], [1.348, 1.985, 8.836], [5.562, 2.706, 5.577], [8.124, 3.4, 12.346], [8.28, 10.356, 7.306], [6.456, 6.135, 15.974], [6.818, 10.139, 7.99], [4.544, 0.043, 5.187], [1.336, 8.292, 11.096], [3.83, 4.072, 12.992], [5.266, 7.733, 11.85], [9.587, 9.344, 9.553], [5.759, 1.071, 5.74], [3.595, 9.379, 7.337], [4.37, 8.836, 9.643], [6.233, 3.212, 10.355], [9.48, 6.137, 6.96], [3.649, 4.43, 14.537], [8.721, 3.647, 7.311], [3.735, 7.748, 5.328], [1.679, 9.13, 9.716], [0.486, 8.895, 5.703], [0.919, 2.367, 10.363], [8.424, 7.991, 11.502], [1.92, 6.02, 6.508], [4.563, 8.34, 8.141], [6.527, 1.347, 12.183], [1.916, 9.595, 5.259], [5.147, 5.591, 9.925], [0.292, 7.362, 5.134], [4.1, 8.737, 12.447], [6.584, 2.96, 11.939], [8.717, 0.44, 5.835], [3.476, 9.358, 5.709], [0.119, 4.393, 5.552], [10.071, 3.192, 6.546], [1.03, 3.174, 11.762], [9.642, 1.796, 5.833], [0.574, 0.648, 8.334], [3.387, 7.193, 16.264], [0.296, 9.232, 11.926], [7.309, 9.841, 13.936], [8.234, 5.179, 7.448], [8.683, 0.134, 11.711], [5.866, 0.78, 7.336], [6.557, 5.826, 22.37], [8.234, 0.186, 18.148], [4.808, 6.94, 22.079], [4.411, 8.982, 16.172], [6.555, 4.453, 23.842], [4.841, 4.225, 19.749], [1.309, 3.163, 23.47], [0.975, 5.26, 14.353], [3.058, 4.454, 23.841], [10.073, 3.003, 20.124], [8.308, 8.413, 23.466], [1.065, 9.473, 16.328], [1.31, 9.668, 21.883], [4.917, 0.208, 18.186], [8.289, 9.332, 19.719], [1.052, 0.164, 18.197], [3.056, 5.826, 22.368], [3.057, 9.703, 23.842], [10.058, 0.58, 22.366], [10.058, 4.456, 23.843], [3.058, 2.013, 23.897], [6.558, 7.263, 23.895], [1.276, 9.359, 19.788], [1.309, 4.417, 21.886], [1.316, 4.151, 19.769], [1.288, 8.223, 14.827], [1.477, 5.471, 18.209], [1.363, 8.158, 17.894], [4.145, 10.249, 11.938], [8.306, 4.418, 21.887], [8.308, 3.162, 23.47], [9.998, 0.308, 20.239], [10.058, 2.014, 23.894], [3.057, 7.262, 23.893], [4.808, 1.691, 22.08], [10.058, 7.266, 23.894], [4.664, 5.499, 18.17], [6.529, 5.5, 20.216], [10.077, 5.493, 20.188], [8.306, 9.667, 21.882], [6.739, 1.532, 16.368], [8.247, 5.365, 18.217], [2.917, 10.338, 16.237], [10.084, 8.279, 19.937], [8.307, 6.942, 22.078], [3.074, 5.569, 20.229], [6.503, 2.998, 19.989], [6.565, 1.58, 18.499], [2.996, 8.236, 19.939], [3.078, 3.05, 19.886], [8.246, 4.157, 19.81], [6.557, 0.577, 22.37], [3.031, 0.276, 20.152], [4.613, 8.196, 18.072], [10.057, 9.706, 23.836], [1.309, 8.413, 23.466], [4.807, 9.664, 21.885], [1.309, 1.694, 22.079], [7.816, 10.461, 15.96], [9.999, 1.614, 18.686], [4.809, 4.415, 21.884], [6.558, 2.013, 23.896], [6.558, 9.704, 23.841], [4.808, 8.41, 23.468], [1.147, 2.735, 18.156], [8.307, 1.694, 22.078], [3.057, 0.577, 22.37], [3.064, 6.772, 18.47], [1.307, 6.943, 22.078], [4.829, 9.416, 19.775], [10.057, 5.828, 22.37], [4.809, 3.162, 23.468], [9.823, 10.286, 15.954], [8.34, 2.703, 18.292], [6.54, 8.293, 19.815], [6.419, 9.015, 16.201], [4.01, 5.542, 12.262], [4.282, 8.527, 14.076], [6.576, 6.841, 17.897], [3.048, 1.548, 18.274], [10.039, 6.65, 18.202], [9.737, 6.258, 16.07], [2.533, 6.628, 14.38], [6.562, 0.305, 20.205], [8.42, 8.088, 18.011], [5.675, 3.867, 15.874], [9.244, 3.913, 14.722], [9.166, 6.208, 13.486], [4.519, 0.472, 9.937], [6.754, 5.652, 11.99], [9.159, 5.937, 11.321], [7.057, 7.417, 13.935], [2.611, 3.287, 12.234], [4.905, 2.844, 18.015]]}, "structure_after_r2SCAN": {"cell_angstrom": [10.5, 10.5, 29.0], "elements": "O O Si O O O O O O Si Si Si Si O O Si O Si O O O Si Si O O Si O O Si O O O O Si O Si Si O O Si O O O O O O O O Si O O O Si O O O O Si Si Si Si O Si Si O O O O O Si O O Hf O O Hf O Hf Hf O O O Hf Hf O O Hf O Hf O Hf O O O Hf O Hf O O O O O Hf O O O O O O O O O O O O O O O O Hf O O Hf Hf O O O Hf O O Hf Hf O O O Hf O O Hf Hf O Hf Hf Hf O O O O O O Ce Ce Ce O Ce O O Sr O O Ce O Ce Sr O O", "tags": "1100100101001000111011101110101010011110011010010110010101100001001110102121212121212111222222121111122122221112111121111112112222112222122121221111111111111111111111", "positions_angstrom": [[8.107, 1.334, 13.929], [2.426, 7.89, 12.015], [0.344, 5.976, 6.03], [9.718, 9.804, 5.219], [5.074, 3.241, 12.84], [4.152, 6.838, 7.717], [7.251, 0.693, 5.103], [-0.131, 2.285, 12.886], [0.529, 8.757, 7.338], [7.396, 0.327, 12.818], [0.458, 9.596, 8.71], [3.5, 6.407, 6.29], [5.147, 6.059, 11.446], [6.832, 5.11, 6.58], [0.654, 3.058, 7.762], [5.507, 4.121, 6.449], [6.562, 0.0, 9.538], [9.168, 9.189, 11.067], [7.508, 5.127, 8.967], [6.113, 8.684, 7.723], [2.885, 1.704, 9.071], [5.951, 4.406, 9.228], [8.908, 2.675, 13.465], [4.323, 5.068, 5.833], [0.34, 6.888, 10.582], [9.519, 5.265, 14.692], [0.114, 4.505, 11.646], [5.189, 3.599, 7.957], [1.297, 1.99, 8.871], [5.562, 2.706, 5.577], [7.907, 3.268, 12.268], [8.28, 10.356, 7.306], [5.821, 5.832, 15.891], [6.818, 10.139, 7.99], [4.544, 0.043, 5.187], [1.156, 8.187, 11.033], [3.589, 3.96, 12.876], [5.027, 7.61, 11.938], [9.539, 9.363, 9.484], [5.759, 1.071, 5.74], [3.595, 9.379, 7.337], [4.366, 8.822, 9.647], [6.072, 3.2, 10.326], [9.48, 6.137, 6.96], [3.308, 4.369, 14.384], [8.721, 3.647, 7.311], [3.735, 7.748, 5.328], [1.625, 9.078, 9.728], [0.486, 8.895, 5.703], [0.691, 2.327, 10.339], [8.259, 7.872, 11.277], [1.92, 6.02, 6.508], [4.563, 8.34, 8.141], [6.268, 1.243, 12.033], [1.916, 9.595, 5.259], [5.112, 5.64, 9.852], [0.292, 7.362, 5.134], [3.842, 8.604, 12.505], [6.362, 2.884, 11.9], [8.717, 0.44, 5.835], [3.476, 9.358, 5.709], [0.119, 4.393, 5.552], [10.071, 3.192, 6.546], [0.8, 3.065, 11.774], [9.642, 1.796, 5.833], [0.574, 0.648, 8.334], [2.743, 7.06, 16.154], [0.1, 9.118, 11.854], [6.902, 9.654, 13.772], [8.234, 5.179, 7.448], [8.447, -0.01, 11.668], [5.866, 0.78, 7.336], [5.866, 5.425, 22.208], [7.574, -0.187, 17.993], [4.118, 6.538, 21.917], [3.909, 8.808, 16.226], [5.865, 4.052, 23.68], [4.135, 3.809, 19.592], [0.619, 2.761, 23.308], [0.608, 5.045, 14.617], [2.368, 4.052, 23.679], [9.398, 2.605, 19.956], [7.618, 8.012, 23.304], [0.495, 9.114, 16.183], [0.62, 9.267, 21.721], [4.275, -0.264, 17.923], [7.628, 8.948, 19.585], [0.405, -0.203, 18.067], [2.366, 5.425, 22.205], [2.367, 9.302, 23.68], [9.368, 0.178, 22.204], [9.367, 4.055, 23.681], [2.368, 1.611, 23.734], [5.868, 6.861, 23.733], [0.619, 8.978, 19.641], [0.619, 4.016, 21.724], [0.631, 3.767, 19.601], [0.683, 7.949, 14.601], [0.8, 5.107, 18.051], [0.7, 7.789, 17.748], [3.933, 10.112, 11.97], [7.616, 4.016, 21.725], [7.618, 2.761, 23.307], [9.311, -0.078, 20.072], [9.368, 1.613, 23.732], [2.367, 6.861, 23.73], [4.118, 1.29, 21.917], [9.368, 6.864, 23.732], [3.953, 5.064, 17.981], [5.834, 5.112, 20.021], [9.399, 5.096, 20.037], [7.616, 9.266, 21.72], [6.104, 1.215, 16.199], [7.616, 4.956, 18.055], [2.28, 10.065, 16.146], [9.434, 7.898, 19.808], [7.617, 6.541, 21.916], [2.394, 5.174, 20.062], [5.825, 2.61, 19.828], [5.891, 1.196, 18.349], [2.325, 7.838, 19.786], [2.38, 2.652, 19.719], [7.585, 3.756, 19.648], [5.867, 0.176, 22.207], [2.387, -0.111, 19.966], [4.025, 7.764, 17.995], [9.367, 9.304, 23.673], [0.619, 8.011, 23.304], [4.117, 9.263, 21.723], [0.619, 1.293, 21.917], [7.256, 10.194, 15.847], [9.332, 1.225, 18.517], [4.118, 4.014, 21.722], [5.868, 1.611, 23.733], [5.868, 9.302, 23.679], [4.118, 8.009, 23.306], [0.462, 2.368, 17.983], [7.617, 1.292, 21.916], [2.367, 0.176, 22.208], [2.392, 6.388, 18.31], [0.617, 6.541, 21.915], [4.173, 9.02, 19.641], [9.367, 5.427, 22.208], [4.118, 2.76, 23.306], [9.274, 9.998, 15.866], [7.658, 2.31, 18.135], [5.882, 7.92, 19.756], [5.912, 8.735, 16.069], [3.778, 5.356, 12.043], [3.839, 8.401, 14.114], [5.917, 6.409, 17.882], [2.344, 1.159, 18.09], [9.379, 6.307, 18.097], [8.982, 6.164, 15.888], [2.097, 6.477, 14.247], [5.849, -0.069, 20.028], [7.731, 7.698, 17.942], [5.096, 3.575, 15.844], [8.874, 3.732, 14.672], [8.952, 6.011, 13.346], [4.488, 0.423, 10.071], [6.53, 5.515, 12.024], [8.987, 5.842, 11.248], [6.826, 7.127, 14.131], [2.392, 3.087, 12.201], [4.221, 2.413, 17.885]]}, "run_times": ["melt and quench of 2 cells with the learned potential PET-MAD, 64 runs (166 atoms): 2,033 to 5,588 s each on 4 vCPUs (AMD EPYC, Intel Xeon).", "r²SCAN relaxation, 128 runs (166 atoms): 487 to 14,001 s each on 16 vCPUs (AMD EPYC, Intel Xeon).", "HSE06 single point, 4 runs (166 atoms): 531 to 1,068 s each on 16 vCPUs (AMD EPYC, Intel Xeon)."]}